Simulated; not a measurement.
{"formula": "TlNO3", "space_group": "Pnma", "property": "surface energy and band edges", "of": {"face": "(1 0 0)", "termination": "O, with O at 0.43 Å and NO2 at 0.81 Å beneath it as cut"}, "method": {"name": "r²SCAN on a slab, with HSE06 for the band edges that are marked so", "program": "dft", "known_error": "In our tests on ten faces, ionisation energies were on average 0.4 eV off in HSE06 and 0.8 in r²SCAN, and up to 1.1 and 1.7 too low (MgO), and seven faces' affinities 0.3 and 0.4 eV off on average, and up to 0.9 and 1.2; the surface energy is untested."}, "notes": ["The band edges are the crystal's own, and leave out the face's states in the gap.", "The cut breaks 24.3 Tl–O (2.98 to 3.25 Å) bonds per nm², for the two new faces together.", "The slab is bare and stoichiometric. A learned potential (PET-OMat) chose its cut and starting positions, from which r²SCAN relaxed it, with its middle held. A reconstruction may have been missed.", "The remaining notes are on the crystal's structure and ground state.", "The gap in r²SCAN is typically 20 to 30% too narrow, by our tests."], "structure": {"cell": {"a": 12.215, "b": 7.941, "c": 6.21}, "sites": [["Tl", "8d", 0.1261, 0.0047, 0.2094], ["N", "4c", 0.109, 0.25, 0.7367], ["N", "4c", 0.3608, 0.25, 0.1641], ["O", "4c", 0.0384, 0.25, 0.8866], ["O", "4c", 0.2917, 0.25, 0.011], ["O", "4c", 0.3265, 0.25, 0.3529], ["O", "4c", 0.4604, 0.25, 0.1201], ["O", "8d", 0.1428, 0.1128, 0.6655]], "relaxed_in": "r²SCAN", "starting_structure": "a measured one from the Crystallography Open Database", "slab": {"atoms": 80, "thickness_A": 24.4, "surface_cell": {"a": 6.21, "b": 7.94, "gamma": 90.0}}}, "values": {"surface_energy_J_per_m2": 0.19, "ionisation_energy_eV": 6.78, "electron_affinity_eV": 3.43, "ionisation_energy_hse06_eV": 7.56, "electron_affinity_hse06_eV": 3.02, "gap_at_face_eV": 3.09, "filled_surface_states_above_valence_top_eV": 0.12, "empty_surface_states_below_conduction_bottom_eV": 0.13, "tensile_surface_stress_averaged_over_directions_N_per_m": 0.2, "outer_atoms_move_out_from_slab_middle_A": {"O": -0.01}}, "ground_state": {"method": "r²SCAN", "program": "dft", "energy_above_hull_meV_per_atom": 0, "magnetic_order": "none"}, "notes_on_the_results": {"notes": ["The values leave out spin–orbit coupling, which takes the crystal's gap from 3.35 to 3.25 eV, and can move both band edges.", "Another cut of this face gives 0.19 J/m²."]}, "run_times": {"this_property": ["The learned potential PET-OMat, first guess at the structure, which DFT may not use (40 atoms): 11 s on 4 vCPUs (Intel Xeon).", "The learned potential PET-OMat, screening and relaxations of candidate slabs, 4 runs: from 3.8 min (at most 128 atoms, 1 face) to 23 min (at most 128 atoms, 12 faces) on 16 vCPUs, summing to 42 min.", "r²SCAN relaxation in a fixed cell, 5 runs (cell with vacuum): from 30 s (80 atoms, 9 k-points, 6 steps) to 1.9 min (200 atoms, 4 k-points, 6 steps) on 16 vCPUs (AMD EPYC), summing to 5.3 min.", "r²SCAN single point, 7 runs (cell with vacuum): from 7 s (80 atoms, 2 k-points) to 75 s (200 atoms, 4 k-points) on 16 vCPUs (AMD EPYC), summing to 4.2 min.", "r²SCAN single point, 2 runs (40 atoms, 4 k-points, cell with vacuum): 22 to 23 s each on 4 vCPUs.", "r²SCAN single point, 7 runs: from 16 s (40 atoms, 24 k-points) to 2.9 min (80 atoms, 8 k-points, cell with vacuum) on 4 vCPUs, summing to 6.9 min.", "r²SCAN single point with band energies, 4 runs (cell with vacuum): from 47 s (80 atoms, 12 k-points, bands at 16 k-points) to 3.8 min (200 atoms, 4 k-points, bands at 12 k-points) on 16 vCPUs (AMD EPYC), summing to 7.0 min.", "r²SCAN single point with band energies (40 atoms, 12 k-points, bands at 1 k-point): 19 s on 4 vCPUs (Intel Xeon).", "HSE06 single point with band energies (40 atoms, 12 k-points, bands at 2 k-points): 36 s on 16 vCPUs (AMD EPYC).", "HSE06 single point, 4 runs (cell with vacuum): from 14 s (40 atoms, 4 k-points) to 2.3 min (120 atoms, 2 k-points) on 16 vCPUs (AMD EPYC), summing to 3.8 min.", "r²SCAN relaxation in a fixed cell (80 atoms, 6 k-points, cell with vacuum, 7 steps): 5 s on one H100 GPU.", "r²SCAN relaxation in a fixed cell (80 atoms, 6 k-points, cell with vacuum, 12 steps): 98 s on 16 vCPUs (AMD EPYC).", "r²SCAN relaxation in a fixed cell, 2 runs (40 atoms, 9 k-points, cell with vacuum): 55 s (12 steps) and 82 s (11 steps) on 4 vCPUs.", "r²SCAN single point with band energies (40 atoms, 18 k-points, bands at 1 k-point): 13 s on 4 vCPUs (AMD EPYC 9R45).", "Together these used 18 vCPU-hours and 5 s of an H100.", "These runs were for 5 cuts of its faces together."]}}